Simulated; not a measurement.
{"formula": "MgZnZrO4", "space_group": "Imma", "property": "surface energy and band edges", "of": {"face": "(0 0 1)", "terminations": ["Zn, with 2 O at 0.88 Å beneath it as cut", "Zr2O4, with Zn at 1.19 Å beneath it as cut"]}, "method": {"name": "r²SCAN on a slab, with HSE06 for the band edges that are marked so", "program": "dft", "known_error": "In our tests on ten faces, ionisation energies were on average 0.4 eV off in HSE06 and 0.8 in r²SCAN, and up to 1.1 and 1.7 too low (MgO), and seven faces' affinities 0.3 and 0.4 eV off on average, and up to 0.9 and 1.2; the surface energy is untested."}, "notes": ["The band edges are the crystal's own, and leave out the face's states in the gap, which either side may hold.", "The cut breaks 5.3 Mg–O (2.13 Å), 5.3 Zn–O (2.03 Å) and 5.3 Zr–O (2.07 Å) bonds per nm², for the two new faces together.", "The slab's two sides differ, so its energy and stress are their means, and any pair of numbers is in the order of the terminations.", "The slab is bare and stoichiometric. A learned potential (PET-OMat) chose its cut and starting positions, from which r²SCAN relaxed it, with its middle held. A reconstruction may have been missed.", "The remaining notes are on the crystal's structure and ground state.", "The gap in r²SCAN is typically 20 to 30% too narrow, by our tests."], "structure": {"cell": {"a": 6.015, "b": 6.316, "c": 8.651}, "sites": [["Mg", "4c", 0.25, 0.25, 0.25], ["Zn", "4e", 0, 0.25, 0.638], ["Zr", "4a", 0, 0, 0], ["O", "8h", 0, 0.0184, 0.2393], ["O", "8i", 0.2327, 0.25, 0.0047]], "relaxed_in": "r²SCAN", "starting_structure": "a calculated one from the Alexandria database", "slab": {"atoms": 70, "thickness_A": 21.6, "surface_cell": {"a": 6.01, "b": 6.32, "gamma": 90.0}}}, "values": {"mean_surface_energy_J_per_m2": 1.36, "ionisation_energy_eV": [6.31, 6.11], "electron_affinity_eV": [2.55, 2.35], "ionisation_energy_hse06_eV": [7.0, 6.83], "electron_affinity_hse06_eV": [2.09, 1.92], "filled_surface_states_above_valence_top_eV": 1.28, "mean_tensile_surface_stress_averaged_over_directions_N_per_m": 0.1, "outer_atoms_move_out_from_slab_middle_A": [{"Zn": -0.62}, {"O": -0.02, "Zr": -0.14}]}, "ground_state": {"method": "r²SCAN", "program": "dft", "energy_above_hull_meV_per_atom": 77, "magnetic_order": "none"}, "run_times": {"this_property": ["The learned potential PET-OMat, first guess at the structure, which DFT may not use (14 atoms): 13 s on 4 vCPUs (AMD EPYC).", "The learned potential PET-OMat, screening and relaxations of candidate slabs, 3 runs (at most 128 atoms): from 2.4 min (1 face) to 15 min (12 faces) on 16 vCPUs (AMD EPYC), summing to 22 min.", "r²SCAN relaxation in a fixed cell, 6 runs (cell with vacuum): from 20 s (70 atoms, 9 k-points, 7 steps) to 1.9 min (140 atoms, 4 k-points, 6 steps) on 16 vCPUs, summing to 5.7 min.", "r²SCAN single point, 8 runs (cell with vacuum): from 11 s (84 atoms, 4 k-points) to 84 s (140 atoms, 8 k-points) on 16 vCPUs, summing to 5.8 min.", "r²SCAN single point, 5 runs: from 21 s (14 atoms, 96 k-points) to 97 s (42 atoms, 16 k-points, cell with vacuum) on 4 vCPUs (Intel Xeon), summing to 3.4 min.", "r²SCAN single point with band energies, 3 runs (cell with vacuum): from 34 s (70 atoms, 16 k-points, bands at 16 k-points) to 5.1 min (140 atoms, 9 k-points, bands at 16 k-points) on 16 vCPUs, summing to 8.9 min.", "r²SCAN single point with band energies, 2 runs (14 atoms, bands at 1 k-point): 8 s (3×3×3 k-mesh) and 10 s (48 k-points) on 4 vCPUs (Intel Xeon).", "HSE06 single point with band energies (14 atoms, 3×3×3 k-mesh, bands at 3 k-points): 16 s on 16 vCPUs (Intel Xeon).", "HSE06 single point, 3 runs (4 k-points, cell with vacuum): from 14 s (42 atoms) to 4.3 min (84 atoms) on 16 vCPUs, summing to 6.2 min.", "Together these used 13 vCPU-hours.", "These runs were for 3 cuts of its faces together."]}}